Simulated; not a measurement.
{"property": "binding energies and charge levels of a defect pair", "host": "β-Ga₂O₃", "formula": "Ga2O3", "space_group": "C2/m", "defect": "Be on a site of Ga next to Zr on a site of Ga", "symbol": "Be_Ga–Zr_Ga", "method": "The defects' values and the gaps are calculated by DFT, and not measured. The main ones are the hybrid HSE06's, with PBE0's and r²SCAN's beside them where those were obtained. The program is the DFT code, a plane-wave PAW code, at 420 eV, with one mean-value k-point in each supercell. In every functional the cell is held at r²SCAN's lattice, and the host's sites and the distances between them are r²SCAN's. At each charge r²SCAN relaxed many starts in the small cell (sites, bonds made or broken, spins and random moves), and the best of those in the main cell. HSE06 then relaxed the best few at the charges that might be stable, with further starts where a carrier might settle on one atom. PBE0, whose gap is wider, relaxed HSE06's lowest states again. Charged cells have Kumagai and Oba's correction (Phys. Rev. B 89, 195205), by our own code, with the static permittivity. Band edges are the perfect crystal's in the same functional, a hybrid's from a coarse mesh plus r²SCAN's change to a fine one, and they aren't shifted to the measured gap. As a check of the size, r²SCAN's lowest structures were relaxed again in the large cell. There is no spin–orbit coupling, dispersion term or vibrational energy. Each run's spin is collinear and fixed. Open shells with no net spin were tried only on dangling bonds in a covalent crystal, or where some moments had turned over by themselves. Holes on separate anions were mostly tried only with parallel spins, so their net spin is undecided.", "known_error": "Against 60 measured levels of pairs, most of them in Si and none a deep one in an oxide, this method's HSE06 missed by 0.09 eV on average and by at most 0.42, so close levels or spins may be in the wrong order, and 14 of the 60 came out metastable or at or beyond a band's edge. Against 18 measured binding energies HSE06 missed by 0.21 eV on average and by at most 0.74, nearly always binding too strongly. Other functionals' values weren't checked against measurements. Levels in wide-gap oxides and nitrides are probably less sure, since they move with the share of exact exchange. The large cell moved about 95% of r²SCAN's levels and bindings by 0.09 eV or less, though it tends to move a layered host's further. Searching 61 defects again, with three times the random moves, found a lower state in HSE06 for 5 of them, by 0.2 to 0.5 eV, and at 7 of 183 stable charges.", "definitions": "The two parts are nearest neighbours of their kinds of site, and an interstitial lies beside its partner or on an atom beside it. A binding energy is the separate parts' energy less the pair's, so it's positive where they attract. At a fixed charge the parts share it in the cheapest way that their counted states allow, which may leave a hole (h⁺) or an electron (e⁻) to the crystal. At a given Fermi level each has its own stable charge, and electrons come and go at that level. A neutral defect is the lowest of its neutral state and its charged ones with their carriers given to the crystal, at the band's edge or self-trapped. Each charge has the lowest sites, shape and spin that were found for it, so a level may join states on unlike sites. Levels are thermodynamic. Stable charges, structures and unlabelled values are HSE06's. A level at or just beyond an edge is of a localised state, and may lie inside the real gap, above all where HSE06's is too narrow. Another functional's values are for the same charges, from its own valence band, and may lie outside its own gap. They're left out where no such state was obtained in it, or its lowest isn't counted. A state isn't counted if a carrier has over 30% of its weight spread on the far half of the atoms, so shallow, hydrogen-like levels are missing, and such a donor or acceptor shows as charged across the gap. Nor is one in which the host breaks down at an extreme charge, by joining its anions with more holes than the parts bring or by further atoms leaving their sites, though most that have a milder charge's shape do count, as do most pairs with v_O at +2. Such states weren't searched in full. A state's energy is its cell's less the perfect cell's, with its electrons exchanged at the valence band's top and no reservoir for its atoms. Its nearest atoms are in Å from its middle. An atom's moment is the spin in its share of the cell, which can be a neighbour's dangling bond's. A small v is a vacancy.", "notes_with_values_in_HSE06_unless_they_name_another_method": ["Some of these results are doubtful; see the notes after them."], "band_gap_eV": {"HSE06": 4.18, "PBE0": 4.9, "r2SCAN": 3.03}, "binding_energies": {"at_fixed_charge": [{"reaction": "Be_Ga(0) + Zr_Ga(+1) → Be_Ga–Zr_Ga(+1)", "binding_eV": {"HSE06": 0.1, "PBE0": 0.1, "r2SCAN": 0.24, "r2SCAN_in_the_large_cell": 0.24}}, {"reaction": "Be_Ga(-1) + Zr_Ga(+1) → Be_Ga–Zr_Ga(0)", "binding_eV": {"HSE06": 0.62, "PBE0": 0.62, "r2SCAN": 0.65, "r2SCAN_in_the_large_cell": 0.62}}], "by_fermi_level_in_HSE06": [{"fermi_level": "the host's own trapped hole's", "reaction": "Be_Ga(+1) + Zr_Ga(+1) + e⁻ → Be_Ga–Zr_Ga(+1)", "doubt": "Undecided, since in HSE06 it would move by -0.3 eV with the rearranged states that aren't counted.", "binding_eV": {"HSE06": -0.21}}, {"fermi_level": "mid-gap", "reaction": "Be_Ga(-1) + Zr_Ga(+1) → Be_Ga–Zr_Ga(0)", "binding_eV": {"HSE06": 0.62}}, {"fermi_level": "the conduction band's bottom", "reaction": "Be_Ga(-1) + Zr_Ga(+1) → Be_Ga–Zr_Ga(0)", "binding_eV": {"HSE06": 0.62}}], "between_neutral_defects_in_HSE06": {"binding_eV": {"HSE06": 3.61}, "with_their_carriers_in_the_crystal": ["Zr_Ga(+1)"]}, "further_apart_in_r2SCAN": {"charge": 0, "about": "Some pairings beyond nearest neighbours, on the nearest pair's kinds of site, each relaxed once at its spin, with no search. A negative energy means that it's bound more strongly.", "pairings": [{"sites_apart_Å": 4.47, "energy_above_the_nearest_pair_eV": {"r2SCAN": 0.36}}]}}, "stable_charges_in_HSE06": [1, 0], "charge_transition_levels": [{"transition": "(+1/0)", "above_valence_band_eV": {"HSE06": 0.68, "PBE0": 1.07, "r2SCAN": -0.02, "r2SCAN_in_the_large_cell": 0.01}, "below_conduction_band_in_HSE06_eV": 3.5}], "parts_alone": {"Be_Ga": {"stable_charges_in_HSE06": [1, 0, -1], "charge_transition_levels": [{"transition": "(+1/0)", "above_valence_band_eV": {"HSE06": 0.55, "PBE0": 0.94, "r2SCAN": -0.1, "r2SCAN_in_the_large_cell": -0.08}, "below_conduction_band_in_HSE06_eV": 3.63}, {"transition": "(0/-1)", "above_valence_band_eV": {"HSE06": 1.2, "PBE0": 1.59, "r2SCAN": 0.4, "r2SCAN_in_the_large_cell": 0.39}, "below_conduction_band_in_HSE06_eV": 2.99}]}, "Zr_Ga": {"stable_charges_in_HSE06": [1], "charge_transition_levels": []}}, "states": [{"method": "HSE06", "charge": 1, "stable_for_fermi_levels_eV": [0.0, 0.68], "net_spin_μB": 1, "structure": "One Be lies on a 4-fold site of Ga, with 4 O at 1.60 to 1.87 Å. One Zr lies on a 6-fold site of Ga, with 6 O at 2.02 to 2.16 Å. Those two atoms are 3.29 Å apart. Its largest moments, in μB, are 0.91 on O.", "energy_eV": {"HSE06": 3281.995}, "of_which_Kumagai_Oba_correction_eV": 0.139, "nearest_atoms": ["Be 0.77 0.75 -1.25", "Zr -0.77 -0.75 1.25", "O 1.62 2.10 -1.18", "O 1.60 -0.63 -1.16", "O -0.57 0.77 -0.24", "O 0.33 0.74 -3.07", "O -1.15 0.83 2.45", "O 1.22 -0.79 1.62", "O -1.14 -2.37 2.44", "O -2.77 -0.77 0.54", "O -0.65 -2.32 -0.22"], "next_state_found": {"method": "HSE06", "higher_by_eV": {"HSE06": 0.17}, "net_spin_μB": 1, "structure": "One Be lies on a 4-fold site of Ga, with 4 O at 1.60 to 1.82 Å. One Zr lies on a 6-fold site of Ga, with 6 O at 1.98 to 2.25 Å. Those two atoms are 3.30 Å apart. Its largest moments, in μB, are 0.78 on O."}}, {"method": "HSE06", "charge": 0, "stable_for_fermi_levels_eV": [0.68, 4.18], "net_spin_μB": 0, "structure": "One Be lies on a 4-fold site of Ga, with 4 O at 1.62 to 1.75 Å. One Zr lies on a 6-fold site of Ga, with 6 O at 1.96 to 2.29 Å. Those two atoms are 3.19 Å apart.", "energy_eV": {"HSE06": 3282.674}, "of_which_Kumagai_Oba_correction_eV": 0, "nearest_atoms": ["Be 0.09 -0.75 1.41", "Zr -0.09 0.75 -1.41", "O 0.98 -2.09 1.62", "O 0.96 0.67 1.51", "O -1.22 -0.71 2.54", "O -0.39 -0.83 -0.27", "O -0.42 2.44 -0.38", "O 1.95 0.81 -1.28", "O -2.03 0.81 -2.28", "O 0.08 -0.72 -3.02", "O 0.08 2.36 -3.02"], "next_state_found": {"method": "HSE06", "higher_by_eV": {"HSE06": 0.07}, "net_spin_μB": 0, "structure": "One Be lies on a 4-fold site of Ga, with 4 O at 1.62 to 1.93 Å. One Zr lies on a 6-fold site of Ga, with 6 O at 2.01 to 2.20 Å. Those two atoms are 3.33 Å apart."}}], "search": {"charges_tried": [-2, -1, 0, 1, 2], "r2SCAN_relaxations_in_the_small_cell": 353, "r2SCAN_relaxations_in_the_main_cell": 24, "HSE06_relaxations": 15}, "host_crystal": {"lattice": "relaxed in r²SCAN", "primitive_cell_Å": ["0.0000 3.0389 0.0000", "-1.3883 0.0000 5.6397", "6.1273 -1.5195 0.0024"], "atoms_Å": ["Ga 0.7000 0.0000 1.6630", "Ga 4.0390 1.5195 3.9792", "Ga 3.9246 0.0000 1.0480", "Ga 0.8144 1.5195 4.5941", "O 1.1667 0.0000 3.4363", "O 3.5723 1.5195 2.2059", "O 2.0360 0.0000 0.3591", "O 2.7030 1.5195 5.2830", "O 5.0319 0.0000 4.2674", "O -0.2929 1.5195 1.3748"], "static_permittivity_in_r2SCAN_xx_yy_zz": [10.2, 10.4, 12.2], "supercells": {"small": {"atoms": 80, "nearest_image_Å": 9.5}, "main": {"atoms": 170, "nearest_image_Å": 12.6, "matrix": [[-2, -2, -1], [-4, 1, 0], [1, -1, -2]], "k_point": [0.23, -0.188, -0.083]}, "large": {"atoms": 340, "nearest_image_Å": 16.3}}}, "notes_on_the_results": {"notes_with_values_in_HSE06_unless_they_name_another_method": ["Be_Ga–Zr_Ga(+2) has a state in which atoms of the host have joined or left their sites to take the further holes, which isn't counted. It would lie under the less positive charges for a Fermi level below 0.69 eV.", "Be_Ga(+2) has a state in which atoms of the host have joined or left their sites to take the further holes, which isn't counted. It would lie under the less positive charges for a Fermi level below 0.79 eV.", "In HSE06 the host traps a hole by itself, 0.24 eV from the band's edge, so a further one that a defect holds no more than 0.05 eV deeper isn't counted."]}, "run_times": ["search of many r²SCAN relaxations, four at a time, in the small cell, 8 runs (80 atoms): 755 to 1,656 s each on 16 vCPUs (AMD EPYC).", "r²SCAN relaxation, in the main cell, 26 runs: 52 to 358 s each on 8 vCPUs (AMD EPYC).", "HSE06 band edges, in the primitive cell (10 atoms): 16 s on 32 vCPUs (AMD EPYC).", "r²SCAN band edges, in the primitive cell, 2 runs (10 atoms): 4 to 44 s each on 32 vCPUs (AMD EPYC).", "HSE06 relaxation, in the main cell, 16 runs: 7 to 19 s each on one H100.", "r²SCAN relaxation, in the large cell: 58 s on 32 vCPUs (AMD EPYC).", "r²SCAN relaxation, in the large cell, 3 runs: 6 to 20 s each on one H100.", "PBE0 relaxation, in the main cell, 4 runs: 6 to 14 s each on one H100.", "PBE0 band edges, in the primitive cell (10 atoms): 13 s on 32 vCPUs (AMD EPYC)."]}